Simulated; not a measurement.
{"formula": "K3Li3As2", "space_group": "R-3m", "property": "orbital make-up of the electronic states", "method": {"name": "r²SCAN+rVV10, with Löwdin's projections of the states", "program": "our DFT code", "known_error": "In our tests on 61 crystals, our DFT code and VASP agreed within 0.05 eV on a centre and 1 point on a share nine times in ten, but another choice of orbitals often changes a share by 10 to 60% of itself, and typically moves a centre by 0.1 eV, or by 0.3 for an early metal's d and 0.7 for a metal's p."}, "notes": ["Our DFT code projects the states on free atoms' orbitals, made orthogonal by Löwdin's method, and our own script averages over energy, so counts and shares are approximate.", "A shell's centre is the mean energy of the middle 80% of its filled states, over all its element's atoms, and its marks are the means around their 10% and 90% points. Its count includes its share of the bonds, so a formally empty shell has one too.", "Energies are from the valence-band top, and states are counted down to −17 eV. A shell may have gaps between its marks, so its centre is a mean and needn't be a level. Weight in a distant band can pull a mark far out, and the centre too.", "The shares of the highest filled and the lowest empty state are means over any states that are degenerate with them. Those within 0.3 eV can differ, since a flatter band nearby can outweigh that state.", "The remaining notes are on the crystal's structure and ground state.", "The gap in r²SCAN+rVV10 is typically 20 to 30% too narrow, by our tests."], "caution": "Some of these results are doubtful; see the notes after them.", "values": {"filled_shells": {"K 3p": {"electrons_per_atom": 6.0, "centre_eV": -14.14, "lower_mark_eV": -14.8, "upper_mark_eV": -13.9}, "As 4s": {"electrons_per_atom": 1.7, "centre_eV": -8.62, "lower_mark_eV": -8.7, "upper_mark_eV": -8.3}, "As 4p": {"electrons_per_atom": 4.8, "centre_eV": -0.44, "lower_mark_eV": -1.1, "upper_mark_eV": -0.1}}, "shares_within_0.3_eV_of_the_valence_band_top_percent": {"As 4p": 91, "the rest": 8}, "shares_within_0.3_eV_of_the_conduction_band_bottom_percent": {"As 4s": 24, "As 4p": 11, "the rest": 65}, "shares_of_the_highest_filled_state_percent": {"As 4p": 95, "the rest": 5}, "shares_of_the_lowest_empty_state_percent": {"As 4s": 26, "As 4p": 3, "the rest": 70}}, "structure": {"cell": {"a": 5.914, "c": 22.078}, "sites": [["K", "3a", 0, 0, 0], ["K", "6c", 0, 0, 0.3968], ["Li", "9d", 0.5, 0, 0.5], ["As", "6c", 0, 0, 0.2472]], "relaxed_in": "r²SCAN+rVV10", "starting_structure": "a calculated one, made by putting other elements into a structure from the Materials Project or the Crystallography Open Database and relaxing it with the learned potential PET-OMat"}, "ground_state": {"method": "r²SCAN+rVV10", "program": "our DFT code", "energy_above_hull_meV_per_atom": 37, "magnetic_order": "none"}, "notes_on_the_results": {"notes": ["The highest energy at which K 3p holds most of the states is −13.83 eV, and the next band begins 5.05 eV above that.", "The rest of the states lies in shells that aren't named, such as most elements' outer s, or in no orbital, as between the atoms. At the conduction-band bottom it is so large that the named shells are a poor description. Most metals' empty p shells aren't projected on, so their neighbours' counts and shares take in part of that weight."]}, "run_times": {"this_property": ["Our DFT code, r²SCAN+rVV10 single point with density of states (8 atoms, 5×5×5 k-mesh, 11×11×11 k-mesh for the density of states): 18 s on 16 vCPUs (Intel Xeon)."]}}